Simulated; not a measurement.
{"formula": "LaSe", "space_group": "Fm-3m", "property": "relaxed structure and ground state", "method": {"name": "PBE+D3", "program": "dft", "in_general": "The crystal is relaxed with density functional theory in a plane-wave PAW code, using PBE+D3, with spin. That is PBE, a GGA functional, with the D3(BJ) correction for dispersion forces. DFT starts from a learned potential's guess (PET-MAD or PET-OMat) where that lies near the starting structure, and from the starting structure too where the guess goes far. A few collinear magnetic orders are tried wherever a moment survives, and the relaxation keeps the starting symmetry unless such an order lowers it. All this is at 0 K, for perfectly ordered crystals, without zero-point energy, spin–orbit coupling or a Hubbard U."}, "structure": {"cell": {"a": 6.034}, "sites": [["La", "4a", 0, 0, 0], ["Se", "4b", 0.5, 0.5, 0.5]], "relaxed_in": "PBE+D3", "starting_structure": "a measured one from the Crystallography Open Database", "before_relaxation": {"space_group": "Fm-3m", "cell": {"a": 6.044}, "sites": [["La", "4a", 0, 0, 0], ["Se", "4b", 0.5, 0.5, 0.5]]}}, "values": {"volume_Å3_per_atom": 27.46, "density_g_per_cm3": 6.59, "formation_energy_eV_per_atom": -2.038, "band_gap_eV": 0.0, "magnetic_order": "none"}, "measured": ["Measured at an unlisted temperature: a = 6.044 Å (Inorganic Materials (USSR) 5, 217, 1969; COD 1539378). The relaxed volume is 0.5% smaller."], "notes_on_the_results": {"notes": ["Relaxed LaSe: space group Fm-3m, 2 atoms in the primitive cell, 27.46 Å³ per atom, 6.59 g/cm³", "Neighbours: La has 6 Se at 3.02 Å [LaSe₆ octahedron]. Se has 6 La at 3.02 Å.", "Formation energy: −2.038 eV per atom, from double hcp La (space group P6_3/mmc) and trigonal Se (space group P3_121).", "Magnetism: no moments. No lower state came from starting with parallel spins.", "Band gap (PBE+D3): none, so it is a metal. The density of states at the Fermi level, averaged over about 0.1 eV, is 0.65 per eV per atom."]}, "run_times": {"this_calculation": ["PBE+D3 single point, 4 runs (2 atoms): from 2 s (1,024 k-points, light settings) to 7 s (1,024 k-points, spin-polarised, light settings) on 4 vCPUs (Intel Xeon), summing to 15 s.", "PBE+D3 relaxation, 2 runs (2 atoms): 13 s (16×16×16 k-mesh, 4 steps) and 15 s (12×12×12 k-mesh, 5 steps) on 4 vCPUs (Intel Xeon).", "PBE+D3 single point with band energies (2 atoms, 9×9×9 k-mesh, bands at 145 k-points): 2 s on 4 vCPUs (Intel Xeon).", "s-dftd3, D3 dispersion energies at several volumes (2 atoms): 1 s on 4 vCPUs (AMD EPYC).", "Together these used 3.1 vCPU-minutes."]}}